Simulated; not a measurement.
{"formula": "Nb5VSb2", "space_group": "P-4m2", "property": "Mössbauer parameters", "of": {"nucleus": "121Sb"}, "method": {"name": "r²SCAN", "program": "dft", "known_error": "In our tests its isomer shifts missed 16 measured ones by 0.5 mm/s on average, and its quadrupole couplings missed 83 measured ones of various elements, three of them Sb's, by 10% in the median."}, "notes": ["The parameters are for atoms at rest. Velocities are for the γ ray of 37.13 keV. The coupling is eQVzz, for the ground level's tabulated quadrupole moment Q of −543 mb (Stone, IAEA, INDC(NDS)-0833, 2021).", "The isomer shift is against InSb, from the density at the nucleus by a straight line that is fitted to the measured shifts of 16 sites. In our tests that line put InSb itself at +0.47 mm/s, and not at zero. How well it ranks similar crystals hasn't been tested.", "Spin–orbit coupling is left out, which can move the gradients at and beside Sb. In our tests it moved some heavy elements' by next to nothing, and Bi's in Bi₂Se₃ by over half."], "structure": {"cell": {"a": 5.242, "c": 5.204}, "sites": [["Nb", "1a", 0, 0, 0], ["Nb", "4k", 0.2501, 0.5, 0.2475], ["V", "1d", 0, 0, 0.5], ["Sb", "2g", 0, 0.5, 0.7433]], "relaxed_in": "r²SCAN", "starting_structure": "a calculated one from the Open Quantum Materials Database"}, "values": {"sites": {"Sb": {"isomer_shift_mm_per_s": 3.32, "quadrupole_coupling_mm_per_s": -1.22, "Vzz_1e21_V_per_m2": 2.78, "asymmetry": 0.17, "Vzz_axis": "at right angles to c"}}}, "ground_state": {"method": "r²SCAN", "program": "dft", "energy_above_hull_meV_per_atom": 31, "magnetic_order": "none"}, "notes_on_the_results": {"notes": ["By Löwdin's projections, Sb's valence shell holds 1.35 s and 3.52 p electrons, of which the p orbital along the axis of Vzz holds 1.18 electrons, and the two across it 1.17 each on average. These counts move charge from anions to cations, so they compare only between sites with like neighbours, and to about 0.03 electron. In our tests an imbalance of under 0.2 electron followed the gradient poorly. In a few test crystals an s electron was worth about −19 mm/s of shift, and a p electron +1."]}, "run_times": {"this_property": ["r²SCAN single point with electric field gradients (8 atoms, 2,662 k-points): 26 s on 16 vCPUs (AMD EPYC).", "r²SCAN single point with electric field gradients (8 atoms, 1,296 k-points): 47 s on 4 vCPUs (AMD EPYC).", "r²SCAN single point (8 atoms, 588 k-points): 35 s on 4 vCPUs (AMD EPYC).", "Together these used 12 vCPU-minutes."]}}